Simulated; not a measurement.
{"formula": "CaYPd4Al2", "space_group": "P-6m2", "property": "electric field gradients and quadrupole couplings", "method": {"name": "r²SCAN", "program": "our DFT code", "known_error": "In our tests on 74 crystals, 83 quadrupole couplings of various elements lay typically 10% from the measured ones, and within 25% four times in five, though small ones can be far off."}, "notes": ["The gradients are for atoms at rest. Vzz is the tensor's principal value of largest size. A coupling is the size of eQVzz/h, for the isotope's tabulated quadrupole moment Q (Stone, IAEA, INDC(NDS)-0833, 2021). A site's number counts its element's sites in the structure's order."], "caution": "Some of these results are doubtful; see the notes after them.", "values": {"sites": {"Ca": {"Vzz_1e21_V_per_m2": -2.8, "asymmetry": 0.0, "isotope": "43Ca", "quadrupole_coupling_size_MHz": 2.77, "highest_NQR_line_MHz": 0.593}, "Y": {"Vzz_1e21_V_per_m2": -5.96, "asymmetry": 0.0}, "Pd1": {"Vzz_1e21_V_per_m2": null}, "Pd2": {"Vzz_1e21_V_per_m2": 4.33, "asymmetry": 0.0, "isotope": "105Pd", "quadrupole_coupling_size_MHz": 69.0, "highest_NQR_line_MHz": 20.7}, "Al": {"Vzz_1e21_V_per_m2": 3.42, "asymmetry": 0.0, "Vzz_axis": "along c", "isotope": "27Al", "quadrupole_coupling_size_MHz": 12.1, "highest_NQR_line_MHz": 3.64}}}, "structure": {"cell": {"a": 4.332, "c": 9.39}, "sites": [["Ca", "1a", 0, 0, 0], ["Y", "1d", "1/3", "2/3", 0.5], ["Pd", "2g", 0, 0, 0.3296], ["Pd", "2h", "1/3", "2/3", 0.1854], ["Al", "2i", "2/3", "1/3", 0.254]], "relaxed_in": "r²SCAN", "starting_structure": "a calculated one from the Open Quantum Materials Database"}, "ground_state": {"method": "r²SCAN", "program": "our DFT code", "energy_above_hull_meV_per_atom": 31, "magnetic_order": "none"}, "notes_on_the_results": {"notes": ["In 10²¹ V/m², Vzz comes out as under 0.005 in size at Pd1. That isn't given as a value, since it changes much with the k-points.", "By Löwdin's projections, Al's p orbital along the axis of Vzz holds 0.67 electrons, and the two across it 0.80 each on average. These counts move charge from anions to cations, so they compare only between sites with like neighbours, and to about 0.03 electron. In our tests an imbalance of under 0.2 electron followed the gradient poorly.", "The gradient at Pd2 is what is left of large parts that cancel. In our repeats of gradients over 0.3 × 10²¹ V/m² that passed our other checks, our DFT code's and VASP's sizes differed by over a quarter at 3 of 36 sites of Pd and 12 of 55 of Pt.", "At Ca, Y and Pd2, a coarser mesh of k-points may change the gradient by up to a quarter, or by 0.04 × 10²¹ V/m² where it is small."]}, "run_times": {"this_property": ["Our DFT code, r²SCAN single point with electric field gradients (8 atoms, 3,249 k-points): 16 s on 16 vCPUs (AMD EPYC).", "Our DFT code, r²SCAN single point with electric field gradients (8 atoms, 1,575 k-points): 27 s on 4 vCPUs (AMD EPYC).", "Our DFT code, r²SCAN single point (8 atoms, 864 k-points): 24 s on 4 vCPUs (AMD EPYC).", "Together these used 7.7 vCPU-minutes."]}}